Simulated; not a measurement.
{"material": "amorphous SiO₂/largely crystalline HfO₂ with an oxide layer of 50% Po and 50% Th", "family": "dipole layers between amorphous silica and largely crystalline hafnia", "design": {"dopant": "Th", "codopant": "Po", "share": 50}, "added_cations_1e14_per_cm2": {"Po": 3.63, "Th": 3.63}, "method": "Learned potentials made this structure. NEP89 quenched the two films, and PET-MAD relaxed them, and then, with every mass set to 25 u, melted the middle of the stack at 5000 K, held it at 3200 K for 4.5 ps, cooled it to 1400 K in 9 ps and then to 100 K, and relaxed it. r²SCAN at 500 eV (PAW, Γ point, dipole correction) then relaxed it for up to 12 steps, towards 0.12 eV/Å. Atoms tagged 0 stayed where the potentials put them, and those tagged 2 moved as one body. The undoped stacks' and crystalline oxides' values were calculated beforehand in the DFT code, with the same PAW files. A threshold shift is the vacuum step of a blank, which is the same stack with a layer of HfO₂, less this stack's.", "check_against_measurements": "This method missed its check: for six elements, differences between mean shifts were 0.32 V off, where 0.25 was allowed and predicting no change gives 0.44. That supports a large change's direction, and not its size. The other quantities are unchecked. No measured shift was compared for Po. No measured shift was compared for Th.", "limits": "There is no silicon channel, gate metal or fixed charge, and the layer was put at the interface by hand. The potentials have no explicit long-range electrostatics. PET-MAD's energies favour large dipoles more than r²SCAN's do, so it probably exaggerates differences between layers. The slab's free faces can set its gap. The melt's height is fixed by an assumed volume for each oxide, which the added thickness mostly repeats.", "note": "This is one small glass. Its step scatters from glass to glass by 0.6 to 1.2 V, depending on the layer, so only the mean of many is a prediction. A state's shares are as the DFT code divides it among the atoms, and another division would give other shares.", "zero_of_the_shifts": "The blank only adds HfO₂ to HfO₂, which should shift nothing, yet its vacuum step lies 0.26 ± 0.05 V from that of the stack with no layer, for an unknown cause. So the zero of these shifts is unsure by about that much, and those from the blank were mostly more negative than the measured ones.", "threshold_shift_of_all_cells_V": {"mean": -0.834, "standard_error": 0.07, "cells": 127, "mean_from_the_stack_with_no_layer": -0.569}, "r2SCAN": {"vacuum_step_hafnia_less_silica_eV": -0.709, "slab_gap_eV": 3.642, "highest_filled_state_shares": {"O": 0.95, "Si": 0.0, "Hf": 0.04, "Th": 0.0, "Po": 0.0}, "lowest_empty_state_shares": {"O": 0.47, "Si": 0.01, "Hf": 0.09, "Th": 0.04, "Po": 0.39}, "threshold_shift_V": -0.58, "largest_force_left_eV_per_angstrom": 0.143, "dopants": {"Po": {"effective_coordination_number": 3.52, "oxygen_bond_angstrom": 2.061, "share_of_its_oxygens_on_Si": 0.36, "share_of_its_oxygens_on_Hf": 0.36}, "Th": {"effective_coordination_number": 5.67, "oxygen_bond_angstrom": 2.316, "share_of_its_oxygens_on_Si": 0.25, "share_of_its_oxygens_on_Hf": 0.5}}, "Si_O_Si_bridges": 43, "oxygens_on_one_Si": 10, "O_O_bonds": 0}, "structure_from_the_learned_potentials": {"cell_angstrom": [10.5, 10.5, 29.0], "elements": "O O O Si O Si Si Si Si O O O Si O O Si O O Si O Si O O Si O Si O Si O Si O O O O O Si O O Si O Si O O O O O O Si O O O O O O O Si O Si Si Si Si O Si O O O O O Si O O O O Hf O Hf Hf O O O O O O O O O Hf Hf O O O Hf O Hf O O O O Hf O Hf O O O Hf O Hf Hf O O O O Hf Hf Hf O Hf Hf O Hf O O O Hf Hf Hf O O O Hf O Hf O O O O O O O O Hf O O O O O O Th O Th O O O Th O O O Po Po Th Po Po O O O O O O", "tags": "101001111001011111000011000010001111110101010010000100011110101101010100221221221222211121211122222122112111212212211112111122121221112121111222111111111111111111111111", "positions_angstrom": [[2.661, 5.35, 10.126], [8.64, 5.703, 7.331], [2.118, 9.761, 8.949], [5.654, 4.928, 6.521], [6.681, 10.021, 8.631], [5.849, 0.881, 8.903], [10.359, 5.349, 13.144], [2.25, 6.358, 11.364], [1.574, 4.791, 9.049], [6.353, 4.644, 7.968], [8.553, 8.902, 7.213], [0.797, 6.004, 12.005], [1.719, 0.686, 8.312], [9.84, 1.91, 10.885], [6.928, 6.122, 11.216], [9.126, 0.492, 11.058], [4.688, 0.277, 9.886], [1.714, 2.386, 12.011], [2.967, 1.622, 5.743], [2.766, 3.223, 5.432], [8.082, 9.222, 8.71], [2.188, 3.916, 7.801], [7.946, 7.88, 9.616], [0.83, 2.501, 10.687], [8.873, 7.211, 5.184], [7.969, 4.474, 8.178], [9.904, 9.843, 5.172], [2.728, 4.519, 6.386], [6.874, 4.833, 20.258], [0.227, 0.651, 5.713], [0.451, 7.987, 6.553], [4.494, 1.259, 5.25], [10.045, 6.312, 14.418], [9.049, 10.206, 9.633], [8.359, 4.515, 9.727], [2.762, 8.306, 9.164], [1.564, 1.606, 9.574], [1.496, 4.937, 20.358], [8.563, 2.838, 5.79], [4.706, 2.25, 15.133], [8.208, 5.837, 5.76], [7.686, 0.852, 11.736], [2.876, 1.287, 7.337], [5.427, 1.663, 12.596], [8.455, 3.114, 7.404], [5.592, 3.574, 5.656], [9.024, 4.882, 12.349], [9.53, 8.482, 5.999], [0.432, 0.506, 7.328], [6.58, 5.996, 5.713], [1.726, 0.815, 5.051], [1.947, 7.76, 10.49], [4.114, 5.325, 6.647], [0.811, 6.047, 8.34], [7.326, 1.817, 5.375], [7.33, 7.674, 11.116], [3.862, 9.501, 12.048], [5.871, 1.593, 14.2], [4.778, 9.37, 10.739], [1.43, 6.865, 7.088], [6.581, 2.047, 11.504], [1.761, 5.754, 5.936], [7.848, 4.785, 11.247], [0.576, 3.915, 9.95], [8.563, 4.352, 5.104], [6.2, 8.824, 11.297], [5.712, 1.647, 7.488], [4.299, 8.277, 9.638], [5.797, 2.002, 5.917], [8.334, 7.868, 12.398], [2.737, 7.598, 7.718], [9.898, 2.016, 5.409], [8.166, 3.15, 22.136], [9.64, 10.149, 23.52], [9.474, 4.978, 19.902], [9.642, 3.15, 23.52], [1.803, 8.399, 22.417], [4.396, 9.377, 18.292], [0.436, 4.898, 23.888], [2.916, 6.649, 22.133], [3.529, 4.469, 14.616], [5.637, 6.651, 21.939], [8.495, 1.401, 23.949], [3.244, 4.9, 23.947], [8.164, 6.653, 22.137], [4.534, 7.758, 15.229], [5.519, 3.08, 19.76], [10.493, 6.78, 19.774], [0.435, 8.4, 23.891], [8.0, 5.018, 16.209], [5.636, 10.15, 21.94], [5.658, 10.186, 19.74], [7.234, 2.502, 14.191], [8.874, 6.764, 15.954], [0.39, 3.149, 21.932], [5.684, 1.399, 23.896], [2.918, 3.15, 22.132], [8.496, 8.402, 23.949], [4.39, 3.148, 23.523], [2.244, 0.318, 14.035], [7.053, 1.401, 22.424], [3.243, 1.4, 23.946], [4.125, 3.273, 17.881], [1.78, 10.264, 18.396], [7.055, 4.9, 22.423], [3.82, 6.957, 19.208], [5.63, 6.506, 19.828], [0.155, 10.196, 19.79], [0.387, 10.148, 21.934], [6.413, 8.366, 20.272], [0.388, 6.65, 21.934], [8.496, 4.902, 23.948], [2.597, 8.332, 18.438], [7.051, 8.401, 22.426], [1.805, 4.898, 22.417], [1.422, 6.606, 18.348], [2.804, 5.079, 18.762], [2.679, 1.667, 18.438], [6.832, 3.128, 18.249], [4.387, 10.149, 23.524], [9.58, 8.522, 19.905], [9.765, 8.875, 15.081], [1.603, 3.377, 18.397], [8.051, 4.889, 18.378], [1.804, 1.4, 22.417], [9.64, 6.65, 23.52], [9.314, 6.586, 17.876], [5.685, 4.899, 23.893], [7.41, 8.006, 15.331], [4.388, 6.648, 23.523], [5.639, 3.149, 21.939], [8.213, 1.393, 18.44], [10.444, 1.569, 14.822], [6.84, 1.381, 20.252], [3.242, 8.4, 23.945], [2.244, 1.525, 16.456], [0.435, 1.4, 23.888], [4.343, 4.701, 20.02], [3.446, 5.6, 16.844], [1.562, 1.522, 20.222], [0.13, 3.241, 19.812], [2.915, 10.15, 22.133], [8.164, 10.151, 22.136], [5.683, 8.4, 23.898], [2.072, 8.426, 16.464], [6.501, 6.26, 18.074], [9.791, 0.064, 17.935], [5.717, 9.117, 16.362], [9.52, 1.462, 20.043], [2.698, 6.811, 14.709], [6.046, 0.06, 14.681], [6.839, 10.327, 18.138], [1.601, 8.459, 20.246], [0.777, 10.282, 16.133], [8.104, 1.331, 16.378], [6.43, 2.026, 9.884], [9.837, 10.12, 12.248], [8.34, 9.415, 13.754], [4.883, 4.229, 16.159], [2.175, 2.573, 14.23], [1.838, 9.862, 12.29], [8.89, 2.855, 15.406], [3.312, 6.438, 12.533], [6.936, 3.581, 11.756], [4.34, 1.36, 19.606], [1.552, 8.347, 13.519], [9.361, 3.177, 18.04], [0.629, 4.154, 13.912]]}, "structure_after_r2SCAN": {"cell_angstrom": [10.5, 10.5, 29.0], "elements": "O O O Si O Si Si Si Si O O O Si O O Si O O Si O Si O O Si O Si O Si O Si O O O O O Si O O Si O Si O O O O O O Si O O O O O O O Si O Si Si Si Si O Si O O O O O Si O O O O Hf O Hf Hf O O O O O O O O O Hf Hf O O O Hf O Hf O O O O Hf O Hf O O O Hf O Hf Hf O O O O Hf Hf Hf O Hf Hf O Hf O O O Hf Hf Hf O O O Hf O Hf O O O O O O O O Hf O O O O O O Th O Th O O O Th O O O Po Po Th Po Po O O O O O O", "tags": "101001111001011111000011000010001111110101010010000100011110101101010100221221221222211121211122222122112111212212211112111122121221112121111222111111111111111111111111", "positions_angstrom": [[2.674, 5.338, 10.113], [8.64, 5.703, 7.331], [2.12, 9.773, 8.956], [5.654, 4.928, 6.521], [6.681, 10.021, 8.631], [5.843, 0.881, 8.895], [10.324, 5.371, 13.066], [2.247, 6.384, 11.316], [1.582, 4.802, 9.036], [6.353, 4.644, 7.968], [8.553, 8.902, 7.213], [0.808, 5.936, 11.931], [1.719, 0.686, 8.312], [9.772, 1.982, 10.836], [6.814, 6.184, 11.19], [9.092, 0.542, 11.003], [4.654, 0.295, 9.843], [1.7, 2.473, 11.894], [2.967, 1.622, 5.743], [2.766, 3.223, 5.432], [8.082, 9.222, 8.71], [2.188, 3.916, 7.801], [7.909, 7.898, 9.617], [0.762, 2.553, 10.614], [8.873, 7.211, 5.184], [7.969, 4.474, 8.178], [9.904, 9.843, 5.172], [2.728, 4.519, 6.386], [6.597, 5.292, 20.011], [0.227, 0.651, 5.713], [0.451, 7.987, 6.553], [4.494, 1.259, 5.25], [10.189, 6.374, 14.349], [9.054, 10.232, 9.589], [8.336, 4.568, 9.73], [2.755, 8.312, 9.155], [1.493, 1.611, 9.549], [1.218, 5.365, 20.137], [8.563, 2.838, 5.79], [4.692, 2.439, 14.98], [8.208, 5.837, 5.76], [7.639, 0.871, 11.663], [2.876, 1.287, 7.337], [5.347, 1.642, 12.517], [8.455, 3.114, 7.404], [5.592, 3.574, 5.656], [8.908, 5.022, 12.345], [9.53, 8.482, 5.999], [0.432, 0.506, 7.328], [6.58, 5.996, 5.713], [1.726, 0.815, 5.051], [1.896, 7.751, 10.43], [4.114, 5.325, 6.647], [0.811, 6.047, 8.34], [7.326, 1.817, 5.375], [7.262, 7.725, 11.105], [3.743, 9.593, 11.999], [5.824, 1.631, 14.133], [4.714, 9.419, 10.743], [1.43, 6.865, 7.088], [6.532, 2.086, 11.479], [1.761, 5.754, 5.936], [7.751, 4.86, 11.217], [0.519, 3.956, 9.879], [8.563, 4.352, 5.104], [6.142, 8.888, 11.313], [5.712, 1.647, 7.488], [4.28, 8.29, 9.654], [5.797, 2.002, 5.917], [8.287, 7.959, 12.346], [2.737, 7.598, 7.718], [9.898, 2.016, 5.409], [7.867, 3.588, 21.918], [9.341, 10.586, 23.302], [9.198, 5.427, 19.709], [9.343, 3.587, 23.303], [1.504, 8.836, 22.199], [4.171, 9.756, 18.099], [0.137, 5.335, 23.67], [2.617, 7.086, 21.915], [3.324, 4.639, 14.57], [5.338, 7.088, 21.721], [8.196, 1.838, 23.731], [2.944, 5.337, 23.729], [7.865, 7.09, 21.919], [4.416, 8.071, 15.14], [5.225, 3.483, 19.554], [10.25, 7.192, 19.564], [0.136, 8.837, 23.673], [7.826, 5.309, 16.006], [5.337, 10.587, 21.722], [5.378, 10.619, 19.548], [7.224, 2.465, 13.869], [8.836, 6.978, 15.694], [0.09, 3.586, 21.715], [5.385, 1.836, 23.678], [2.619, 3.587, 21.914], [8.196, 8.839, 23.731], [4.091, 3.586, 23.305], [1.99, 0.426, 13.907], [6.754, 1.838, 22.206], [2.943, 1.838, 23.728], [3.875, 3.548, 17.66], [1.513, 10.642, 18.179], [6.756, 5.338, 22.205], [3.555, 7.359, 19.024], [5.366, 6.934, 19.629], [-0.128, 10.609, 19.578], [0.088, 10.586, 21.716], [6.13, 8.79, 20.065], [0.088, 7.087, 21.716], [8.197, 5.339, 23.73], [2.36, 8.733, 18.247], [6.752, 8.838, 22.208], [1.506, 5.335, 22.199], [1.179, 6.997, 18.121], [2.528, 5.484, 18.54], [2.399, 2.049, 18.236], [6.507, 3.623, 18.027], [4.088, 10.586, 23.306], [9.313, 8.929, 19.642], [9.587, 9.009, 14.994], [1.342, 3.78, 18.18], [7.813, 5.304, 18.17], [1.505, 1.837, 22.199], [9.341, 7.087, 23.302], [9.094, 6.97, 17.634], [5.385, 5.336, 23.675], [7.28, 8.078, 15.018], [4.088, 7.085, 23.305], [5.34, 3.586, 21.721], [7.934, 1.813, 18.267], [10.022, 1.602, 14.624], [6.554, 1.832, 20.029], [2.943, 8.837, 23.727], [1.965, 1.882, 16.231], [0.136, 1.838, 23.67], [4.074, 5.104, 19.769], [3.39, 5.934, 16.702], [1.281, 1.941, 19.995], [-0.146, 3.658, 19.61], [2.616, 10.587, 21.915], [7.865, 10.588, 21.918], [5.384, 8.837, 23.68], [1.881, 8.731, 16.269], [6.264, 6.877, 17.819], [9.518, 0.526, 17.715], [5.748, 9.038, 16.47], [9.244, 1.861, 19.875], [2.602, 7.09, 14.621], [6.061, 0.128, 14.689], [6.627, 10.682, 17.996], [1.326, 8.864, 20.031], [0.53, 10.551, 15.953], [7.7, 1.897, 16.274], [6.406, 2.043, 9.856], [9.813, 10.189, 12.181], [8.158, 9.539, 13.651], [4.724, 4.46, 16.03], [2.177, 2.701, 14.077], [1.703, 9.962, 12.166], [8.717, 3.083, 15.108], [3.297, 6.545, 12.483], [6.827, 3.649, 11.678], [4.043, 1.751, 19.422], [1.375, 8.412, 13.28], [9.078, 3.608, 17.941], [0.42, 4.063, 13.785]]}, "run_times": ["melt and quench of 2 cells with the learned potential PET-MAD, 64 runs (168 atoms): 4,283 to 6,099 s each on 4 vCPUs (AMD EPYC).", "r²SCAN relaxation, 128 runs (168 atoms): 510 to 3,477 s each on 16 vCPUs (AMD EPYC, Intel Xeon).", "HSE06 single point, 4 runs (168 atoms): 760 to 1,526 s each on 16 vCPUs (AMD EPYC, Intel Xeon)."]}